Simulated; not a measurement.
{"formula": "BaPd3Si2", "space_group": "P6/mmm", "property": "band gap", "method": {"name": "HSE06, without phonons or spin–orbit coupling", "program": "dft", "known_error": "In our tests HSE06 closed several narrow gaps, of up to 0.3 eV, and an optical one of 0.75 eV. A zero can also be false where the real crystal has a lower symmetry."}, "values": {"band_gap_eV": 0.0}, "structure": {"cell": {"a": 6.069, "c": 3.537}, "sites": [["Ba", "1a", 0, 0, 0], ["Pd", "3g", 0.5, 0, 0.5], ["Si", "2c", "1/3", "2/3", 0]], "relaxed_in": "r²SCAN", "starting_structure": "a calculated one from the Alexandria database"}, "ground_state": {"method": "r²SCAN", "program": "dft", "energy_above_hull_meV_per_atom": 88, "band_gap_eV": 0.0, "magnetic_order": "none"}, "run_times": {"this_property": ["HSE06 single point with band energies (6 atoms, 200 k-points, bands at 7 k-points): 25 s on 16 vCPUs (Intel Xeon)."]}}